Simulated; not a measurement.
{"subject": "Diffusion of one Al adatom on Ag(111)", "series": ["Adatoms on Ag(111), in which the adatom changes", "Al adatoms on metals' close-packed faces, in which the substrate's metal changes"], "substrate": "The cell has Ag₆₄ and one adatom, in 11.53 × 11.53 Å at 60°, and is 22.6 Å high. It was cut from the fcc crystal (a = 4.077 Å in r²SCAN+rVV10), with close-packed rows along x, and its lowest 32 atoms are held. The clean slab was relaxed in each semilocal method, also from one random shake, which found nothing lower by over 0.02 eV. No other reconstruction was tried, whatever the real face does.", "method": {"r²SCAN+rVV10": "Plane-wave PAW in the DFT code, with a cutoff of 450 eV (the middle of a smooth one), 3 × 3 k-points centred on Γ, Gaussian smearing of 0.15 eV extrapolated to zero, and a dipole correction. Sites and saddles were run without spin, unless a test of each found a lower magnetic state. Each site and saddle is converged to 0.03 eV/Å on DFT's own forces, and each saddle's DFT curvature along its path is negative or nearly zero, unless a doubt says otherwise. Forces had an SCF tolerance of 1e-6 eV an atom, which is looser than the default. Each energy had the default, and the program's search for lower electronic states.", "PBEsol": "Converged in the same way at its own lattice constant (-0.6%), with a cutoff of 420 eV. Its points began at r²SCAN+rVV10's, and it had no search of its own for other sites or paths.", "RPBE": "Converged in the same way at its own lattice constant (+3.3%), with a cutoff of 420 eV. Its points began at r²SCAN+rVV10's, and it had no search of its own for other sites or paths.", "search": "The learned potential PET-MAD-S v1.6.0, corrected to this case's 13 r²SCAN+rVV10 points, proposed the structures. From 6 unlike places it found 2 sites and traced 1 path between sites, and 4 exchanges with one surface atom, of which DFT followed the lowest if it came within about 0.6 eV of the hops. Every energy here is DFT's, but which sites a saddle joins, and the stability of each point in other directions, rest on that corrected potential. An exchange that DFT didn't follow can still end far below the adatom's lowest site.", "left_out": "The energies have no zero-point or thermal part, and no spin–orbit coupling. The cell is neutral, and the surface has no defects but those named."}, "known_errors": ["Against 87 measured barriers on flat faces, mostly of metals, r²SCAN+rVV10's median error is 26% (0.08 eV), more often too high than too low, which misses our mark of 20%. Between cases that share an adatom or a substrate and differ by over 0.1 eV, it has the right order in 169 of 186 pairs, with a mean error of 47% of the mean difference. The measurements have errors too, and those of different laboratories sometimes differ severalfold. On the 67 that all three have, the median errors are 25% in r²SCAN+rVV10, 26% in PBEsol and 19% in RPBE.", "Against 26 measured adsorption energies of metal atoms, nearly all on metals, r²SCAN+rVV10's median error is 26% (0.53 eV; always guessing the measured median gives 15%), and it binds too strongly in 21. That misses our mark of 10%.", "A harder search from other starts, begun on another potential, was made for 24 random cases of this sort. It changed none of 31 barriers by over 0.03 eV, and 2 more had a value in only one of the searches. Rearranged structures are only met by chance, and it met one over 0.1 eV below the usual search's lowest in 1 of those cases. In one its lowest site was 1.6 eV (20%) higher.", "In 15 random cases on flat metals, two more layers with a finer k-mesh and more vacuum changed barriers by a mean of 0.01 eV (2% of their mean size) and at most 0.03 eV, and adsorption energies by a mean of 0.04 eV (1% or less of their mean size) and at most 0.14 eV. In 1 case the larger cell gave no barrier. In one more the two cells' lowest sites were unlike structures, 2.8 eV apart.", "In 11 random cases on flat metals, a wider cell changed barriers by a mean of 0.01 eV (3% of their mean size) and at most 0.07 eV, and adsorption energies by a mean of 0.04 eV (1% of their mean size) and at most 0.11 eV. In one more the two cells' lowest sites were unlike structures, 1.1 eV apart."], "meanings": "An adsorption energy is from the clean slab and the free atom, and is negative where the atom binds. A barrier for hopping is the highest saddle on the lowest route that was found from the adatom's lowest site to a copy of it, less that site's energy. A structure counts as rearranged, and not as a site, if an atom of the slab has left its place, or if the adatom lies over 2 Å below where it would touch the slab from above (by covalent radii).", "energies_eV": {"barrier for hopping, in the easiest direction": {"r²SCAN+rVV10": 0.065, "PBEsol": 0.072, "RPBE": 0.049}, "adsorption energy": {"r²SCAN+rVV10": -2.641, "PBEsol": -2.897, "RPBE": -2.029}}, "agreement_between_methods": ["The barrier for hopping spans 0.023 eV among these 3 methods, or 37% of their mean size.", "The adsorption energy spans 0.868 eV among these 3 methods, or 34% of their mean size.", "They agree on the sign of each energy that more than one of them gives."], "rates_per_second": {"about": "At 25, 100, 250 and 400 °C, for crossing one copy of that saddle from the site that its barrier counts from, by transition-state theory with no tunnelling or recrossing. Every method takes r²SCAN+rVV10's prefactors, which treat the adatom alone, on a held slab, as a quantum harmonic oscillator. The prefactors haven't been checked against measurements, and an error of 0.1 eV in a barrier changes a rate 49-fold at 25 °C and 5.6-fold at 400 °C.", "hopping, in the easiest direction": {"prefactor": "2.5e12, 2.5e12, 2.5e12, 2.5e12 (from vibrations of 3.5, 3.5 and 6.1 THz at the site, and 4.8 and 6.2 THz across the saddle)", "note": "The barrier is under 3 kT from 25 °C in r²SCAN+rVV10, PBEsol and RPBE. The motion is then no longer by separate hops, and the rate is only a scale.", "r²SCAN+rVV10": "2.0e11, 3.4e11, 6.0e11, 8.3e11", "PBEsol": "1.5e11, 2.7e11, 5.1e11, 7.3e11", "RPBE": "3.8e11, 5.5e11, 8.5e11, 1.1e12", "fastest_over_slowest": "2.4, 2, 1.7, 1.5"}}, "routes_in_r²SCAN+rVV10": {"barrier for hopping, in the easiest direction": "Routes of this height span the whole plane. On the corrected potential one of them has 2 moves, of 1.7 and 1.7 Å, and advances by (1.4, 2.5) Å."}, "sites_and_saddles_in_r²SCAN+rVV10": {"lowest site": {"place": "an fcc hollow (above no atom of the second layer)", "nearest_neighbours_A": "3 Ag at 2.58", "height_over_the_clean_slab's_outermost_atom_A": 1.91, "most_displaced_atom_of_the_slab": "Ag, by 0.05 Å", "adatom's_Bader_charge_e": 0.78, "adatom's_Hirshfeld_moment_muB": 0.0, "change_in_the_work_function_eV": -0.18, "atoms_around_the_adatom_A": "Al 0.00 0.00 0.00; Ag -1.48 -0.86 -1.92; Ag 0.00 1.72 -1.92; Ag 1.49 -0.86 -1.92; Ag -2.87 1.66 -1.90; Ag 0.00 -3.32 -1.90; Ag 2.88 1.66 -1.90"}, "saddle of the hop": {"energy_over_the_lowest_site_eV": 0.065, "place": "a bridge", "nearest_neighbours_A": "2 Ag at 2.51, 1 Ag at 2.99", "height_over_the_clean_slab's_outermost_atom_A": 1.9, "most_displaced_atom_of_the_slab": "Ag, by 0.14 Å", "adatom's_Bader_charge_e": 0.76, "adatom's_Hirshfeld_moment_muB": 0.0, "change_in_the_work_function_eV": -0.18, "adatom's_rough_share_of_the_motion_along_the_path": 0.97, "atoms_around_the_adatom_A": "Al 0.00 0.00 0.00; Ag -1.56 0.05 -1.96; Ag 1.56 0.05 -1.96; Ag 0.00 -2.38 -1.81; Ag 0.00 2.48 -1.83; Ag 2.90 -2.46 -1.91; Ag -2.90 -2.46 -1.91"}, "other site 1": {"energy_over_the_lowest_site_eV": 0.024, "place": "an hcp hollow (above an atom of the second layer)", "nearest_neighbours_A": "1 Ag at 2.57, 2 Ag at 2.58", "height_over_the_clean_slab's_outermost_atom_A": 1.91, "most_displaced_atom_of_the_slab": "Ag, by 0.06 Å", "adatom's_Bader_charge_e": 0.79, "adatom's_Hirshfeld_moment_muB": 0.0, "change_in_the_work_function_eV": -0.18, "atoms_around_the_adatom_A": "Al 0.00 0.00 0.00; Ag -1.49 0.86 -1.92; Ag 1.49 0.86 -1.92; Ag 0.00 -1.72 -1.92; Ag 0.00 3.32 -1.90; Ag -2.87 -1.66 -1.90; Ag 2.88 -1.66 -1.90"}}, "clean_surface": {"work_function_eV": {"r²SCAN+rVV10": 4.53, "PBEsol": 4.61, "RPBE": 4.25}, "top_layer's_d_band_centre_from_the_Fermi_level_eV": {"r²SCAN+rVV10": {"Ag": -4.45}}}, "free_atom": {"moment_muB": {"r²SCAN+rVV10": 1.0, "PBEsol": 1.0, "RPBE": 1.0}}, "run_times": ["r²SCAN+rVV10 relaxation of a bulk metal in the DFT code (1 atoms): 8 s on 8 vCPUs (AMD EPYC).", "r²SCAN+rVV10 relaxation of a clean slab (64 atoms): 305 s on 16 vCPUs (AMD EPYC).", "search for sites and paths on the learned potential PET-MAD-S v1.6.0 (65 atoms): 212 s on 8 vCPUs (AMD EPYC).", "r²SCAN+rVV10 single points that steer the search in the DFT code, 3 runs (65 atoms): 52 to 134 s each on 16 vCPUs (AMD EPYC, Intel Xeon).", "search for sites and paths on the learned potential PET-MAD-S v1.6.0, corrected to the DFT points so far, 2 runs (65 atoms): 230 to 269 s each on 8 vCPUs (AMD EPYC).", "r²SCAN+rVV10 points that settle a minimum, and its search for lower states, in the DFT code, 2 runs (65 atoms): 731 to 1,171 s each on 16 vCPUs (Intel Xeon).", "r²SCAN+rVV10 points that settle a saddle, and its search for lower states, in the DFT code (65 atoms): 731 s on 16 vCPUs (Intel Xeon 6975P-C).", "r²SCAN+rVV10 single point of a clean slab, with the search for lower states, in the DFT code (64 atoms): 282 s on 16 vCPUs (AMD EPYC).", "r²SCAN+rVV10 states of a free atom in the DFT code (1 atoms): 222 s on 8 vCPUs (AMD EPYC).", "r²SCAN+rVV10 single points for the adatom's vibrations in the DFT code, 2 runs (65 atoms): 208 to 351 s each on 16 vCPUs (AMD EPYC, Intel Xeon).", "PBEsol relaxation of a bulk metal in the DFT code (1 atoms): 8 s on 8 vCPUs (AMD EPYC).", "PBEsol relaxation of a clean slab, 2 runs (64 atoms): 17 to 150 s each on 16 vCPUs (AMD EPYC).", "PBEsol single point of a clean slab, with the search for lower states, in the DFT code (64 atoms): 175 s on 16 vCPUs (AMD EPYC).", "PBEsol states of a free atom in the DFT code (1 atoms): 65 s on 8 vCPUs (AMD EPYC).", "PBEsol points that settle a minimum, and its search for lower states, in the DFT code, 2 runs (65 atoms): 357 to 377 s each on 16 vCPUs (AMD EPYC, Intel Xeon).", "PBEsol points that settle a saddle, and its search for lower states, in the DFT code (65 atoms): 389 s on 16 vCPUs (Intel Xeon).", "RPBE relaxation of a bulk metal in the DFT code (1 atoms): 8 s on 8 vCPUs (AMD EPYC).", "RPBE relaxation of a clean slab, 2 runs (64 atoms): 17 to 169 s each on 16 vCPUs (AMD EPYC).", "RPBE single point of a clean slab, with the search for lower states, in the DFT code (64 atoms): 179 s on 16 vCPUs (AMD EPYC).", "RPBE states of a free atom in the DFT code (1 atoms): 41 s on 8 vCPUs (AMD EPYC).", "RPBE points that settle a minimum, and its search for lower states, in the DFT code, 2 runs (65 atoms): 239 to 374 s each on 16 vCPUs (AMD EPYC, Intel Xeon).", "RPBE points that settle a saddle, and its search for lower states, in the DFT code (65 atoms): 431 s on 16 vCPUs (Intel Xeon)."]}